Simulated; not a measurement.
{"formula": "K2AgNp2Se6", "space_group": "P-1", "property": "electric field gradients and quadrupole couplings", "method": {"name": "r²SCAN+rVV10", "program": "dft", "known_error": "In our tests on 74 crystals, none a known magnet or with a U, 83 quadrupole couplings lay typically 10% from the measured ones, but small ones can be far off, and in four salts with nearly degenerate d orbitals Fe's Mössbauer splittings were mostly 1.6 to 3 times too large."}, "notes": ["The gradients are for atoms at rest. Vzz is the tensor's principal value of largest size. A coupling is the size of eQVzz/h, for the isotope's tabulated quadrupole moment Q (Stone, IAEA, INDC(NDS)-0833, 2021). A site's number counts its element's sites in the structure's order.", "Spin–orbit coupling is left out, which can move the gradients at and beside Np. In our tests it moved some heavy elements' by next to nothing, and Bi's in Bi₂Se₃ by over half.", "The gradients are those of the magnetic state, whose order, uneven filling of the orbitals or slight distortion can give a site a gradient or an asymmetry that the structure's symmetry forbids. Where it makes a site's atoms differ, the largest is given. An NQR line leaves out the hyperfine field of that order, which would split it.", "The remaining notes are on the crystal's structure and ground state.", "A partly filled 5f shell has several states in r²SCAN, and a calculation can end in one that is up to 0.1 eV per atom above the lowest, with another gap and another ranking of the magnetic orders. An order of the 5f electrons can distort a crystal far more here than it really does: in our tests it strained a cubic one by 3.5%.", "The ground state's moments on neptunium are the spins alone, without the orbital moments that spin–orbit coupling brings. The real moments on neptunium, and their order, may be quite different, or they may vanish.", "r²SCAN+rVV10 can give a metal moments that are too large, or that the real one lacks, and can choose the wrong order."], "caution": "Some of these results are doubtful; see the notes after them.", "values": {"sites": {"K": {"Vzz_1e21_V_per_m2": -1.59, "asymmetry": 0.53, "Vzz_axis": "at 46° to its shortest bond (to Se)", "isotope": "39K", "quadrupole_coupling_size_MHz": 2.31, "highest_NQR_line_MHz": 1.21}, "Ag": {"Vzz_1e21_V_per_m2": -1.86, "asymmetry": 0.66}, "Np": {"Vzz_1e21_V_per_m2": null}, "Se1": {"Vzz_1e21_V_per_m2": 13.6, "asymmetry": 0.2}, "Se2": {"Vzz_1e21_V_per_m2": 17.3, "asymmetry": 0.13}, "Se3": {"Vzz_1e21_V_per_m2": 2.86, "asymmetry": 0.35}}}, "structure": {"cell": {"a": 7.003, "b": 7.029, "c": 8.027, "alpha": 82.35, "beta": 74.17, "gamma": 62.01}, "sites": [["K", "2i", 0.158, 0.6825, 0.5056], ["Ag", "1a", 0, 0, 0], ["Np", "2i", 0.3329, 0.332, 0.9987], ["Se", "2i", 0.0601, 0.3378, 0.7996], ["Se", "2i", 0.2665, 0.9975, 0.1952], ["Se", "2i", 0.4289, 0.6417, 0.7865]], "relaxed_in": "r²SCAN+rVV10", "starting_structure": "a calculated one from the Alexandria database"}, "ground_state": {"method": "r²SCAN+rVV10", "program": "dft", "energy_above_hull_meV_per_atom": 111, "magnetic_order": "antiferromagnetic"}, "notes_on_the_results": {"notes": ["In 10²¹ V/m², Vzz comes out as −8.64 (asymmetry 0.55) at Np. That isn't given as a value, since the f shell may be partly filled, and this calculation can't be relied on for which of its orbitals are filled.", "At Ag, Se1, Se2 and Se3, a coarser mesh of k-points may change the gradient by up to a quarter, or by 0.04 × 10²¹ V/m² where it is small.", "The remaining notes are on the crystal's structure and ground state.", "The crystal's relaxation began in space group C2/m with 11 atoms in the primitive cell, and didn't keep that symmetry.", "Against the structure on which the magnetic orders were first compared, the lowest one's relaxation strains the crystal by up to 2.4% and shifts atoms by up to 0.11 Å.", "The ground state's Fermi level lies about 0.1 eV below a gap of about 0.6 eV, with 2 holes between them for every 22 atoms. r²SCAN puts the filled 5f levels of neptunium too high and the empty ones too low, which can close a gap."]}, "run_times": {"this_property": ["r²SCAN+rVV10 single point with electric field gradients, with its SCF unconverged, 2 runs (22 atoms, spin-polarised): 22 min (140 k-points) and 65 min (294 k-points) on 16 vCPUs (Intel Xeon).", "r²SCAN+rVV10 single point with electric field gradients (22 atoms, 294 k-points, spin-polarised): 1.8 h on 16 vCPUs (AMD EPYC).", "r²SCAN+rVV10 single point with electric field gradients (22 atoms, 140 k-points, spin-polarised): 41 min on 32 vCPUs (Intel Xeon).", "Together these used 74 vCPU-hours."]}}